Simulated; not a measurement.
{"formula": "Ba2MgB6O12", "space_group": "R-3", "property": "point defect", "of": {"defect": "Mg on Ba's site"}, "method": {"name": "r²SCAN supercell at one k-point, searched from several starting structures in PBEsol, relaxed in VASP, given its energies by single points in our DFT code, corrected for its size, and set against HSE06's band edges", "program": "VASP 6.6.1 for the supercells' structures, with our DFT code for their energies, our DFT code for the band edges and the permittivity, and pydefect 0.10.1 for the correction", "known_error": "This sort of defect wasn't checked systematically, but donors' levels deeper than 0.1 eV were 0.4 eV from measured ones on average, and anion vacancies' 0.6 eV, and localised holes were up to 0.8 eV too deep; formation energies were 0.5 eV off for Schottky and Frenkel pairs, nearly all in halides, and a like calculation of neutral oxygen vacancies was 0.8 eV off. All those tests but the oxygen vacancies' had VASP's energies for the supercells, and not our DFT code's. The cells weren't relaxed again in our DFT code, which would usually change the energies only slightly. A capture's relaxation and emission peak are more sensitive to that."}, "notes": ["Charges from +2 to −2 were calculated, in a supercell of 84 atoms whose images lie 9.9 Å apart. There, at one mean-value k-point, away from Γ, VASP relaxed 18 defect structures with PBEsol, and then, with r²SCAN, the best at each charge that the defect held. A relaxation stops, often at its first step in the second functional, once it is predicted to gain under 4 meV more in the first or 8 meV in the second, and that gain is counted. One that runs out of steps may have up to 50 meV left. The size correction (after Kumagai and Oba) uses a static permittivity of 6.5 to 7.8 by axis.", "O₂ is taken as no richer than at 1000 K and 1 bar, and all else is at 0 K.", "The remaining notes are on the crystal's structure and ground state.", "The gap in r²SCAN is typically 20 to 30% too narrow, by our tests."], "values": {"host_band_gap_eV": 7.19, "stable_charges": [1, 0, -1, -2], "transition_levels": [{"charges": "+1/0", "above_valence_band_eV": 1.52, "below_conduction_band_eV": 5.67, "kind": "hole localised at the defect"}, {"charges": "0/-1", "above_valence_band_eV": 6.38, "below_conduction_band_eV": 0.82}, {"charges": "-1/-2", "above_valence_band_eV": 6.85, "below_conduction_band_eV": 0.34}], "formation_energy_with_fermi_level_at_valence_band_top_eV": {"+1": 0.75, "0": 2.27, "-1": 8.65, "-2": 15.5}, "formation_energy_with_fermi_level_in_mid_gap_eV": 2.27, "growth_for_these_energies": {"favours_the_defect": "most", "chemical_potentials_from_elements_at_0_K_eV": {"Mg": -5.04, "Ba": -5.86}, "in_equilibrium_with": ["solid BaB₄O₇ from the Materials Project", "solid Mg₂B₂O₅ from the Materials Project"]}, "opposite_growth": {"chemical_potentials_from_elements_at_0_K_eV": {"Mg": -1.77, "Ba": -2.57}, "in_equilibrium_with": ["solid BaB₂O₄ from our own calculations"], "adds_to_formation_energy_eV": 0.02}, "unpaired_electrons": {"+1": 1, "0": 0, "-1": 1, "-2": 0}, "capture_of_a_carrier": {"charge_before": 1, "captures": "electron", "zero_phonon_line_eV": 5.67, "relaxation_energy_eV": 1.31, "mean_phonon_energy_meV": 113, "huang_rhys_factor": null, "classical_barrier_to_nonradiative_capture_eV": 3.64, "emission_peak_if_radiative_eV": 4.36, "emission_width_at_300_K_eV": 0.92}}, "structure": {"cell": {"a": 7.079, "c": 16.611}, "sites": [["Ba", "6c", 0, 0, 0.2114], ["Mg", "3a", 0, 0, 0], ["B", "18f", 0.0563, 0.2245, 0.5885], ["O", "18f", 0.005, 0.7674, 0.0794], ["O", "18f", 0.0534, 0.2153, 0.4113]], "relaxed_in": "r²SCAN", "starting_structure": "a measured one from the Crystallography Open Database"}, "ground_state": {"method": "r²SCAN", "program": "our DFT code", "energy_above_hull_meV_per_atom": 0, "magnetic_order": "none"}, "notes_on_the_results": {"notes": ["Aligned by the mean electrostatic potential, HSE06's valence-band top lies 0.86 eV below r²SCAN's, and its conduction-band bottom 0.26 eV above r²SCAN's, whose gap is 6.08 eV with the supercell's settings. Unless it is said below, a deep level stays put while those edges move, so its depth changes by that edge's shift.", "The formation energies and levels are from single points in our DFT code with r²SCAN, at the same k-point, on the structures that VASP relaxed: the perfect cell's and the defect's at charges of 0, −1 and −2, and also as the trapped hole distorts it. The elements' energies are our DFT code's too, as the chemical potentials are. The structures, the spins, the orbitals that decide which states count and the relaxation that follows a capture are VASP's. So are r²SCAN's own gap and band edges above, and the energy by which the perfect crystal traps a carrier, which therefore compares only roughly with the energies here.", "At the level (+1/0) the hole is localised on a single O (one with 1 B, 1 Ba and 1 Mg neighbours). Its energy is taken from the orbital that it empties, in the distorted cell with that orbital filled, since r²SCAN would spread it out, and moves with the valence-band top from r²SCAN to HSE06.", "At a charge of 0, it has 6 O at 1.98 to 3.01 Å and 1 B at 2.89 Å, where Ba had 9 O at 2.75 to 2.89 Å and 3 B at 3.29 Å (of which 2 B are now 3.60 to 3.91 Å away and 3 O are now 3.44 to 3.63 Å away), and lies 0.9 Å off the site, and one O atom has moved 0.8 Å towards the defect's site. At a charge of −1, with one unpaired electron and 53% of the atoms' spin on one Mg, it has 3 O at 2.12 Å, where Ba had 9 O at 2.75 to 2.89 Å and 3 B at 3.29 Å (of which 3 B are now 3.57 Å away and 6 O are now 3.22 to 3.27 Å away), and lies 0.8 Å off the site. At a charge of −2, it has 5 O at 2.05 to 2.97 Å and 3 B at 2.34 to 2.92 Å, where Ba had 9 O at 2.75 to 2.89 Å and 3 B at 3.29 Å (of which 1 B is now 4.23 Å away and 4 O are now 3.77 to 3.97 Å away), and lies 1.2 Å off the site. At a charge of +1 the defect has the localised hole. 86% of its orbital is on one O. The O's bond to B, of 1.33 Å, lengthens by 0.04 Å, its bond to Mg, of 2.09 Å, lengthens by 1.65 Å, and its bond to Ba, of 2.76 Å, lengthens by 0.15 Å. The O moves 1.02 Å relative to those neighbours.", "At a charge of +1 the defect can capture an electron from the conduction-band bottom, which frees 5.67 eV. The atoms then move, and give 1.31 eV to phonons, so the emission peaks at 4.36 eV. Of that relaxation, 0.39 eV is the correction for the cell's size, mostly for the ions' polarisation beyond it. The motion and its forces are only those within the cell. By the forces that set off that motion, the phonons' mean energy is 113 meV, and so the Huang–Rhys factor is 12. That makes the band 0.90 eV wide at half its height in the cold, and 0.92 eV at 300 K. The two states' parabolas cross 3.6 eV up, which is the classical barrier to capture without light. Any error in HSE06's gap passes into these energies. Stiff modes rule the phonons' mean energy, and far softer ones may rule the atoms' motion, so that Huang–Rhys factor can't be trusted. The electron is taken from its band's edge, though by this method it first traps itself in this crystal, by 1.02 eV, which would lower the zero-phonon line by as much. In our tests in GaN, this method's emission peaks were 0.15 to 0.9 eV too low.", "By this method a hole also traps itself in the perfect crystal, by 0.90 eV, so no more than the rest of its depth binds it to the defect.", "By this method, the last electron at a charge of −1 and −2 is bound hardly more deeply, if at all, than one that traps itself in the perfect crystal, which gains 1.02 eV with its self-interaction avoided. So it may belong or pass to the host, and those charges may not be stable. An electron that might trap itself beside it wasn't sought. This Mg has its usual valence at a charge of 0, so at −2 the last electrons may be trapped on the host's atoms beside it. Only the nearest neighbours are listed, so longer bonds may be left out. HSE06 often makes so wide a gap too narrow, by a few tenths of an eV or, in the widest, by over 2 eV, so levels may lie further from one edge or both than is given, and one just inside the true gap may be missed. The edges' error also passes into the formation energies of charged states, and of those with a shallow or localised carrier."]}, "run_times": {"this_property": ["Our DFT code, r²SCAN single point (21 atoms, 50 k-points): 8 s on 4 vCPUs (AMD EPYC).", "Our DFT code, HSE06 single point with band energies (21 atoms, 3×3×3 k-mesh, bands at 2 k-points): 46 s on 16 vCPUs (AMD EPYC).", "Our DFT code, r²SCAN single point with band energies (21 atoms, 80 k-points, bands at 4 k-points): 15 s on 4 vCPUs (AMD EPYC).", "Our DFT code, r²SCAN DFPT Γ-point phonons, permittivity and Born charges with their ground state (21 atoms, 50 k-points, further k-points of its own for the field's response): 28 s on 16 vCPUs (AMD EPYC).", "pydefect, finite-size charge corrections, 31 runs: 2 to 7 s each on 4 vCPUs (AMD EPYC), summing to 1.8 min.", "Our DFT code, r²SCAN single point, 5 runs (84 atoms, 1 k-point): from 16 s to 45 s on 4 vCPUs (Intel Xeon), summing to 2.3 min.", "Our DFT code, r²SCAN single point with band energies (21 atoms, 80 k-points, bands at 14 k-points): 12 s on 4 vCPUs (Intel Xeon).", "Its runs, timed or not, include those on the perfect crystal, and any on an element, but not those behind its hull of competing phases."]}}